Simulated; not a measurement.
{"formula": "CsMnTe2", "space_group": "C2/m", "property": "orbital make-up of the electronic states", "method": {"name": "r²SCAN+rVV10, with Löwdin's projections of the states", "program": "our DFT code", "known_error": "In our tests on 61 crystals, our DFT code and VASP agreed within 0.05 eV on a centre and 1 point on a share nine times in ten, but another choice of orbitals often changes a share by 10 to 60% of itself, and typically moves a centre by 0.1 eV, or by 0.3 for an early metal's d and 0.7 for a metal's p."}, "notes": ["Our DFT code projects the states on free atoms' orbitals, made orthogonal by Löwdin's method, and our own script averages over energy, so counts and shares are approximate.", "A shell's centre is the mean energy of the middle 80% of its filled states, over all its element's atoms, and its marks are the means around their 10% and 90% points. Its count includes its share of the bonds, so a formally empty shell has one too.", "Energies are from the valence-band top, and states are counted down to −12 eV, or −17 for Cs 5p, Te 5s and Te 5p. A shell may have gaps between its marks, so its centre is a mean and needn't be a level. Weight in a distant band can pull a mark far out, and the centre too.", "The shares of the highest filled and the lowest empty state are means over any states that are degenerate with them. Those within 0.3 eV can differ, since a flatter band nearby can outweigh that state.", "The rest of the states lies in shells that aren't named, such as most elements' outer s, or in no orbital, as between the atoms. Most metals' empty p shells aren't projected on, so their neighbours' counts and shares take in part of that weight.", "The empty d shell of Cs isn't projected on, so the other atoms' shares take in part of that weight.", "These states are calculated without spin–orbit coupling, which would split Cs 5p and Te 5p.", "The remaining notes are on the crystal's structure and ground state.", "r²SCAN+rVV10 can choose the wrong magnetic order, or give one to a crystal that really has none."], "caution": "The crystal's structure or ground state is in some doubt; see the notes after the results.", "values": {"filled_shells": {"Cs 5p": {"electrons_per_atom": 6.0, "centre_eV": -9.25, "lower_mark_eV": -9.8, "upper_mark_eV": -9.0}, "Mn 3d": {"electrons_per_atom": 5.5, "centre_eV": -3.3, "lower_mark_eV": -4.3, "upper_mark_eV": -1.5}, "Te 5s": {"electrons_per_atom": 1.9, "centre_eV": -10.95, "lower_mark_eV": -11.7, "upper_mark_eV": -8.6}, "Te 5p": {"electrons_per_atom": 4.8, "centre_eV": -2.36, "lower_mark_eV": -4.3, "upper_mark_eV": -0.8}}, "shares_within_0.3_eV_of_the_valence_band_top_percent": {"Te 5p": 84, "Mn 3d": 11, "Te 5s": 1, "the rest": 5}, "shares_within_0.3_eV_of_the_conduction_band_bottom_percent": {"Te 5p": 67, "Mn 3d": 24, "Te 5s": 2, "the rest": 6}, "shares_of_the_highest_filled_state_percent": {"Te 5p": 85, "Mn 3d": 11, "the rest": 4}, "shares_of_the_lowest_empty_state_percent": {"Te 5p": 69, "Mn 3d": 21, "Te 5s": 3, "the rest": 7}}, "structure": {"cell": {"a": 20.655, "b": 3.93, "c": 7.182, "beta": 109.32}, "sites": [["Cs", "4i", 0.0841, 0, 0.3357], ["Mn", "4i", 0.1789, 0, 0.8822], ["Te", "4i", 0.2638, 0, 0.2728], ["Te", "4i", 0.4136, 0, 0.1362]], "relaxed_in": "r²SCAN+rVV10", "starting_structure": "a calculated one from the Alexandria database"}, "ground_state": {"method": "r²SCAN+rVV10", "program": "our DFT code", "energy_above_hull_meV_per_atom": 51, "magnetic_order": "antiferromagnetic"}, "notes_on_the_results": {"notes": ["The highest energy at which Cs 5p holds most of the states is −8.79 eV, and the next band begins 3.85 eV above that.", "The remaining notes are on the crystal's structure and ground state.", "The crystal's relaxation began in space group P-1 with 8 atoms in the primitive cell, and ended within 0.03 Å of the higher symmetry of space group C2/m.", "Learned potentials relaxed some other structures of this formula and put them higher, and DFT didn't calculate them, so one may still be lower.", "Against the structure on which the magnetic orders were first compared, the lowest one's relaxation strains the crystal by up to 2.4% and shifts atoms by up to 0.08 Å.", "Calculated moments can open a gap as narrow as this crystal's in one that is really a metal, as r²SCAN's do in TaSe₂, though a real gap may also be wider."]}, "run_times": {"this_property": ["Our DFT code, r²SCAN+rVV10 single point with density of states (8 atoms, 120 k-points, 720-point k-mesh for the density of states, spin-polarised): 5.6 min on 16 vCPUs (Intel Xeon)."]}}